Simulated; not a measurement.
{"formula": "Ba2CaCoFe2F14", "space_group": "C2/c", "property": "band gap", "method": {"name": "HSE06, without phonons or spin–orbit coupling", "program": "dft", "known_error": "In our tests on 44 magnetic insulators of 3d metals, HSE06 missed the measured gap, mostly an edge of absorption, by 0.7 eV on average, and was usually too wide."}, "notes": ["The least direct gap is taken within one spin.", "Excitations within a partly filled d shell can absorb light far below this gap.", "The remaining notes are on the crystal's structure and ground state.", "r²SCAN+U can choose the wrong magnetic order, or give one to a crystal that really has none."], "caution": "The crystal's structure or ground state is in some doubt; see the notes after the results.", "structure": {"cell": {"a": 13.73, "b": 5.35, "c": 14.85, "beta": 91.01}, "sites": [["Ba", "8f", 0.1926, 0.4513, 0.1197], ["Ca", "4e", 0, 0.9415, 0.25], ["Co", "4a", 0, 0, 0], ["Fe", "8f", 0.1172, 0.4926, 0.3764], ["F", "8f", 0.0119, 0.4102, 0.6577], ["F", "8f", 0.0551, 0.0891, 0.1199], ["F", "8f", 0.0836, 0.3141, 0.4848], ["F", "8f", 0.1238, 0.2001, 0.9524], ["F", "8f", 0.1267, 0.2144, 0.2957], ["F", "8f", 0.1609, 0.2883, 0.778], ["F", "8f", 0.2497, 0.0528, 0.586]], "relaxed_in": "r²SCAN+U (U = 2.3 eV on Co and 2.5 eV on Fe)", "starting_structure": "a calculated one from the Materials Project"}, "values": {"band_gap_eV": 3.13, "gap_type": "between opposite spins", "valence_top_at": "Γ", "conduction_bottom_at": "Γ", "least_direct_gap_eV": 4.21, "least_direct_gap_at": "Γ", "sizes_of_the_largest_moments_within_atomic_spheres_μB": {"Fe": 4.09, "Co": 2.62, "F": 0.1}}, "ground_state": {"method": "r²SCAN+U", "program": "dft", "energy_above_hull_meV_per_atom": 0, "band_gap_eV": 2.24, "magnetic_order": "ferrimagnetic", "kind_of_order_is_decided_in_this_method": false}, "notes_on_the_results": {"notes": ["The valence top is in the majority spin, and the conduction bottom in the other.", "The remaining notes are on the crystal's structure and ground state.", "The magnetic order is undecided, since the lowest states are too close to rank with confidence."]}, "run_times": {"this_property": ["HSE06 single point with band energies (40 atoms, 12 k-points, bands at 3 k-points, spin-polarised): 88 s on 32 vCPUs (AMD EPYC)."]}}